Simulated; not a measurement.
{"formula": "Ca2MgBi2", "space_group": "Ibam", "property": "relaxed structure and formation energy", "method": {"name": "r²SCAN+rVV10", "program": "dft"}, "notes": ["A learned potential took the relaxation's first steps, and DFT finished it. No distortion of lower symmetry was looked for, except any that an order of spins or orbitals brings, so the crystal may be unstable against one.", "The values with spin–orbit coupling rest on a further run, with no atom moved. All the others leave it out. In our tests on four compounds of Pb, formation energies lay 0.12 eV per atom below measured enthalpies on average without the coupling, and 0.03 below with it.", "The hull is built from a list of measured and predicted phases of these elements, in the same method. Most of those were relaxed by a learned potential and then loosely by DFT, which in a few left the potential's cell as it was.", "Without spin–orbit coupling, which lowers free atoms of Tl, Pb, Bi and Po, the cohesive energy is too high.", "The formation energy is relative to fcc Ca, hcp Mg and rhombohedral Bi.", "Its two gaps alone don't show whether spin–orbit coupling has inverted the bands.", "Without spin–orbit coupling, the gap in r²SCAN+rVV10 of a compound of Pb, Bi or Po can be far wider than the real one, as it is in PbTe and Bi₂Te₃.", "With spin–orbit coupling a gap in r²SCAN+rVV10 is usually too narrow, unless the bands are inverted, so it needn't be nearer the real one than the gap without."], "values": {"formation_energy_eV_per_atom": -0.848, "energy_above_hull_meV_per_atom": 51, "cohesive_energy_eV_per_atom": 3.12, "band_gap_eV": 1.08, "gap_is_direct": true, "least_direct_gap_eV": 1.08, "density_g_per_cm3": 5.46, "volume_Å3_per_atom": 31.8, "magnetic_order": "none", "formation_energy_with_spin_orbit_eV_per_atom": -0.823, "band_gap_with_spin_orbit_eV": 0.6, "least_direct_gap_with_spin_orbit_eV": 0.6, "dimensions_of_bonding": 3, "is_polar": false, "nearest_neighbours_Å": {"Mg–Bi": 2.9, "Ca–Bi": 3.2}, "neighbours": {"Ca": "5 Bi at 3.20 to 3.41 Å and 2 Mg at 3.44 Å", "Mg": "4 Bi at 2.90 Å, 2 Mg at 3.28 Å and 4 Ca at 3.44 Å", "Bi": "2 Mg at 2.90 Å (69° apart) and 5 Ca at 3.20 to 3.41 Å"}, "lowest_mixture_of_other_formulas": [{"formula": "Ca3Bi2", "space_group": "Pnma", "share_of_atoms": 0.5, "formation_energy_eV_per_atom": -1.056, "structure_is_from": "our own calculations"}, {"formula": "CaMg2Bi2", "space_group": "P-3m1", "share_of_atoms": 0.5, "formation_energy_eV_per_atom": -0.698, "structure_is_from": "the Materials Project"}], "energy_above_that_mixture_meV_per_atom": 29}, "structure": {"cell": {"a": 7.472, "b": 12.992, "c": 6.551}, "sites": [["Ca", "8j", 0.1703, 0.3643, 0], ["Mg", "4a", 0, 0, 0.25], ["Bi", "8j", 0.2403, 0.1213, 0]], "relaxed_in": "r²SCAN+rVV10", "before_relaxation": {"source": "a calculated one from the Alexandria database", "space_group": "Ibam", "cell": {"a": 7.603, "b": 13.111, "c": 6.609}, "sites": [["Ca", "8j", 0.1696, 0.3669, 0], ["Mg", "4a", 0, 0, 0.25], ["Bi", "8j", 0.2403, 0.1232, 0]]}}, "notes_on_the_results": {"notes": ["The crystal lies 51 meV per atom above another structure of this formula, one from OQMD in space group Cmc2_1. That structure has a formation energy of −0.899 eV per atom and 31.1 Å³ per atom, and is listed with 10 atoms in its primitive cell. On its own mesh of k-points, that structure's gap is 0.7 eV in r²SCAN+rVV10 (a full calculation, which looks between those k-points, may find it up to 1 eV narrower, or closed).", "No moments survive from a start with parallel spins.", "The band gap is direct, at Γ."], "on_the_method": {"known_error": "On compounds with a large volume per atom in our tests, it missed measured formation enthalpies by 0.06 eV per atom and volumes by 1.7% on average. Its competing phases and elements may have used any of our builds. Put on one zero, their energies agreed within 0.13 meV per atom in nine of ten, but about one magnetic run in fifty ended in another state."}}, "run_times": {"relaxation_and_ground_state": ["The learned potential PET-MAD, first guess at the structure, which DFT may not use (10 atoms): 13 s on 4 vCPUs (AMD EPYC).", "r²SCAN+rVV10 single point, 3 runs (10 atoms): from 8 s (135 k-points) to 22 s (32 k-points, spin-polarised) on 4 vCPUs, summing to 41 s.", "r²SCAN+rVV10 relaxation (10 atoms, 32 k-points, 6 steps): 10 s on 4 vCPUs (AMD EPYC).", "r²SCAN+rVV10 single point with band energies (10 atoms, 32 k-points, bands at 60 k-points): 8 s on 16 vCPUs (Intel Xeon).", "r²SCAN+rVV10 single point with band energies (10 atoms, 32 k-points, bands at 8 k-points): 6 s on 4 vCPUs (AMD EPYC).", "r²SCAN+rVV10+SOC single point with band energies, 2 runs (10 atoms, 3×3×3 k-mesh): 5 s (bands at 10 k-points) and 6 s (with a search for the band edges over many further k-points) on 16 vCPUs (AMD EPYC).", "Together these used 9.7 vCPU-minutes."]}}